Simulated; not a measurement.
{"formula": "CoF3", "space_group": "C2/c", "property": "magnetic ordering temperature, exchange couplings and magnons", "method": {"name": "r²SCAN+U (U = 2.3 eV on Co) fit to collinear orders' energies, with a classical Monte Carlo", "program": "The DFT code and UppASD 6.0.2", "known_error": "On oxides and fluorides with a U it was mostly too low, and came within a quarter of the measured ordering temperature for 7 of 9 in our first test but only 1 of 11 in a second, where it gave 0.1 to 2 times the measured one, and it was far too high for a ferromagnetic iodide."}, "notes": ["The couplings are from the energies of collinear orders, with the relaxed crystal held. 27 runs were made, in cells of up to 32 atoms. The k-meshes have 30 to 125 points.", "The magnons are from linear spin-wave theory without anisotropy.", "The Curie–Weiss temperature is much rougher than an ordering temperature, and can have the wrong sign where couplings compete.", "A coupling's neighbours are the number of such pairs that an atom of its first site has, on average.", "With the same couplings, quantum spins S would have mean-field and Curie–Weiss temperatures (S + 1)/S times as large as these classical ones.", "With a U the couplings and magnons may still be too strong. Classical spins order too low, which can hide that in the temperature.", "The remaining notes are on the crystal's structure and ground state.", "In our tests on five chlorides and bromides, the gap in r²SCAN with a U was up to 1.5 eV too narrow. We have tested no fluoride, whose gap may be several eV too narrow.", "r²SCAN+U can choose the wrong magnetic order, or give one to a crystal that really has none.", "With a U, an order of the d orbitals can distort a crystal far more than it really does."], "values": {"neel_temperature_K": 373, "mean_field_temperature_K": 525, "curie_weiss_temperature_K": -563, "model_keeps_the_order": true, "magnon_bandwidth_meV": 68, "fastest_magnon_speed_km_per_s": 23, "mean_spins_with_what_they_induce_μB": {"Co": 4.0}, "chief_couplings": [{"pair": "Co–Co", "distance_Å": 3.63, "neighbours": 4, "spins": "opposed", "J_meV": -24.9}, {"pair": "Co–Co", "distance_Å": 3.66, "neighbours": 2, "spins": "opposed", "J_meV": -20.5}, {"pair": "Co–Co", "distance_Å": 5.01, "neighbours": 2, "spins": "parallel", "J_meV": -0.27}, {"pair": "Co–Co", "distance_Å": 5.3, "neighbours": 2, "spins": "parallel", "J_meV": -0.7}, {"pair": "Co–Co", "distance_Å": 5.3, "neighbours": 2, "spins": "parallel", "J_meV": -0.1}, {"pair": "Co–Co", "distance_Å": 5.33, "neighbours": 2, "spins": "parallel", "J_meV": -0.44}, {"pair": "Co–Co", "distance_Å": 7.27, "neighbours": 2, "spins": "parallel", "J_meV": -0.7}, {"pair": "Co–Co", "distance_Å": 7.32, "neighbours": 2, "spins": "parallel", "J_meV": -0.22}]}, "measured": ["The measured magnetic order is antiferromagnetic, in a G-type pattern (quoted by Jezierski et al., arXiv:2402.17399, 2024).", "The measured Néel temperature is 460 K (quoted by Jezierski et al., arXiv:2402.17399, 2024).", "A real order can be non-collinear, or repeat over a longer distance than any of the few arrangements that are calculated.", "Measured on CoF3 (perovskite): Néel temperature 460 K."], "structure": {"cell": {"a": 8.714, "b": 4.946, "c": 5.327, "beta": 123.16}, "sites": [["Co", "4c", 0.25, 0.25, 0], ["F", "4e", 0, 0.6334, 0.25], ["F", "8f", 0.1907, 0.0495, 0.253]], "relaxed_in": "r²SCAN+U (U = 2.3 eV on Co)", "starting_structure": "a measured one from the Crystallography Open Database"}, "ground_state": {"method": "r²SCAN+U", "program": "dft", "energy_above_hull_meV_per_atom": 0, "magnetic_order": "antiferromagnetic"}, "notes_on_the_results": {"notes": ["They are fitted to E = −Σ J e·e over pairs of unit vectors, so a positive J favours parallel spins. There are 14 couplings, out to 7.3 Å, which take in those of longer bonds. Of the couplings, 6 are too small to tell from none, and taken as none. The fit misses the energies by 0.12 meV per spin, where those energies span 140 meV per spin.", "All of one atom's couplings add up to: Co +136 meV. In such a sum each counts as positive where it favours this order. In the model, parallel spins lie 141 meV per spin above this order, with the structure held.", "In the model this order is stable against every small turn, so no spiral, canting or other order lies lower.", "The remaining notes are on the crystal's structure and ground state.", "The crystal's relaxation began in space group R-3c with 8 atoms in the primitive cell, and didn't keep that symmetry."]}, "run_times": {"this_property": ["r²SCAN+U single point, 2 runs (8 atoms, 5×5×5 k-mesh, spin-polarised): 22 to 32 s each on 4 vCPUs (AMD EPYC).", "r²SCAN+U single point, 25 runs (spin-polarised): from 11 s (16 atoms, 60 k-points) to 2.5 min (32 atoms, 30 k-points) on 16 vCPUs, summing to 20 min.", "UppASD, classical Heisenberg Monte Carlo temperature scan with the model's ground state and spin waves (2 spins and 18 couplings per cell, supercells of some thousands of spins): 37 s on 16 vCPUs (AMD EPYC).", "Together these used 5.5 vCPU-hours."]}}